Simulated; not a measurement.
{"formula": "MgNi5P", "space_group": "P4/mmm", "property": "relaxed structure and formation energy", "method": {"name": "r²SCAN", "program": "dft", "known_error": "On alloys and other crystals with few anions or none in our tests, it missed measured formation enthalpies by 0.05 eV per atom and volumes by 1.5% on average. Its competing phases and elements may have used any of our builds. Put on one zero, their energies agreed within 0.13 meV per atom in nine of ten, but about one magnetic run in fifty ended in another state."}, "notes": ["A learned potential took the relaxation's first steps, and DFT finished it. No distortion of lower symmetry was looked for, except any that an order of spins or orbitals brings, so the crystal may be unstable against one.", "The hull is built from a list of measured and predicted phases of these elements, in the same method. Most of those were relaxed by a learned potential and then loosely by DFT, which in a few left the potential's cell as it was.", "In our tests the cohesive energies of 22 transition metals missed by 0.4 eV per atom on average, and a compound carries its elements' errors in proportion.", "The states at the Fermi level are averaged over about 0.1 eV.", "A label such as Ni1 counts that element's sites, in the structure's order.", "The formation energy is relative to hcp Mg, ferromagnetic fcc Ni and black P (measured enthalpies usually start from red P or else from white P, which lies higher).", "Our list of phases has no other structure of this formula, so none was compared."], "caution": "Some of these results are doubtful; see the notes after them.", "structure": {"cell": {"a": 3.583, "c": 6.349}, "sites": [["Mg", "1a", 0, 0, 0], ["Ni", "1c", 0.5, 0.5, 0], ["Ni", "4i", 0, 0.5, 0.2963], ["P", "1d", 0.5, 0.5, 0.5]], "relaxed_in": "r²SCAN", "before_relaxation": {"source": "a calculated one from the Alexandria database", "space_group": "P4/mmm", "cell": {"a": 3.625, "c": 6.405}, "sites": [["Mg", "1a", 0, 0, 0], ["Ni", "1c", 0.5, 0.5, 0], ["Ni", "4i", 0, 0.5, 0.2969], ["P", "1d", 0.5, 0.5, 0.5]]}}, "values": {"formation_energy_eV_per_atom": -0.3, "energy_above_hull_meV_per_atom": 64, "cohesive_energy_eV_per_atom": 4.35, "band_gap_eV": 0.0, "states_at_fermi_level_per_eV_per_atom": 0.6, "unenhanced_sommerfeld_coefficient_mJ_per_K2_per_mol_of_atoms": 1.42, "density_g_per_cm3": 7.11, "volume_Å3_per_atom": 11.64, "magnetic_order": "ferromagnetic", "kind_of_order_is_decided_in_this_method": false, "net_moment_μB_per_formula_unit": 0.22, "dimensions_of_bonding": 3, "is_polar": false, "nearest_neighbours_Å": {"Ni–P": 2.21, "Mg–Ni": 2.53}, "neighbours": {"Mg": "12 Ni (4 at 2.53 and 8 at 2.60 Å) [cuboctahedron]", "Ni1": "4 Mg at 2.53 Å and 8 Ni at 2.60 Å [cuboctahedron]", "Ni2": "2 P at 2.21 Å (108° apart), 7 Ni (4 at 2.53, 1 at 2.59 and 2 at 2.60 Å) and 2 Mg at 2.60 Å", "P": "8 Ni at 2.21 Å [PNi₈ cube]"}, "shortest_distances_of_other_pairs_Å": {"Mg–Mg": 3.58}, "lowest_mixture_of_other_formulas": [{"formula": "Mg3Ni20P6", "space_group": "Fm-3m", "share_of_atoms": 0.691, "formation_energy_eV_per_atom": -0.476, "structure_is_from": "the Materials Project"}, {"formula": "MgNi2", "space_group": "P6_3/mmc", "share_of_atoms": 0.214, "formation_energy_eV_per_atom": -0.167, "structure_is_from": "the Materials Project"}, {"formula": "Ni", "share_of_atoms": 0.095}], "energy_above_that_mixture_meV_per_atom": 64}, "notes_on_the_results": {"notes": ["The relaxed crystal is itself among the listed phases, one built by analogy with a form of MgPd₅P.", "The magnetic order is undecided, since no order with opposed spins was tried. DFT often gives a metal weak moments that the real one lacks, so this one's may not be real."]}, "run_times": {"relaxation_and_ground_state": ["The learned potential PET-OMat, first guess at the structure, which DFT may not use (7 atoms): 12 s on 4 vCPUs (AMD EPYC).", "r²SCAN single point, 6 runs (7 atoms): from 6 s (384 k-points, light settings) to 25 s (1,152 k-points, spin-polarised) on 4 vCPUs (AMD EPYC), summing to 70 s.", "r²SCAN relaxation (7 atoms, 432 k-points, 6 steps): 15 s on 4 vCPUs (AMD EPYC).", "r²SCAN single point with band energies (7 atoms, 1,152 k-points, bands at 242 k-points, spin-polarised): 16 s on 16 vCPUs (AMD EPYC).", "Together these used 11 vCPU-minutes."]}}